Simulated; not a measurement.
{"formula": "ErMoO4Cl", "space_group": "C2/m", "property": "point defect", "of": {"defect": "Er vacancy"}, "method": {"name": "r²SCAN supercell at one k-point, searched from several starting structures in PBEsol, corrected for its size, and set against HSE06's band edges", "program": "VASP 6.6.1, with our DFT code for the band edges and the permittivity, and pydefect 0.10.1 for the correction"}, "notes": ["Charges from +1 to −3 were calculated, in a supercell of 56 atoms whose images lie 9.9 Å apart. There, at one mean-value k-point, away from Γ, VASP relaxed 42 defect structures with PBEsol, and then, with r²SCAN, the best at each charge that the defect held. A relaxation stops, often at its first step in the second functional, once it is predicted to gain under 4 meV more in the first or 8 meV in the second, and that gain is counted. One that runs out of steps may have up to 50 meV left. The size correction (after Kumagai and Oba) uses a static permittivity of 8.2 to 10.2 by axis.", "Aligned by the mean electrostatic potential, HSE06's valence-band top lies 0.51 eV below r²SCAN's, and its conduction-band bottom 0.34 eV above r²SCAN's, whose gap is 2.91 eV with the supercell's settings. The 4f electrons of Er are held in the core, so any band edge, level or trapping that they would bring is left out. Unless it is said below, a deep level stays put while those edges move, so its depth changes by that edge's shift.", "The remaining notes are on the crystal's structure and ground state.", "Er is calculated as trivalent, with its 4f electrons held in the core, so their moment and levels are left out. Its PAW file is pslibrary's, regenerated with an added f projector that was set by agreement with VASP.", "The gap in r²SCAN is usually too narrow, but the 4f levels that are left out, above all Pr's and Tb's, can really lie inside a wide gap, and make the real one narrower still."], "caution": "Some of these results are doubtful; see the notes after them.", "structure": {"cell": {"a": 10.157, "b": 7.162, "c": 6.785, "beta": 107.41}, "sites": [["Er", "4i", 0.2229, 0, 0.1105], ["Mo", "4i", 0.3626, 0, 0.7314], ["O", "4i", 0.2954, 0, 0.4636], ["O", "4i", 0.4569, 0, 0.1989], ["O", "8j", 0.2006, 0.309, 0.1534], ["Cl", "4i", 0.0093, 0, 0.7645]], "relaxed_in": "r²SCAN", "starting_structure": "a calculated one from the Materials Project"}, "values": {"host_band_gap_eV": 3.76, "stable_charges": [1, -1, -2, -3], "further_charges_may_be_stable": true, "transition_levels": [{"charges": "+1/-1", "above_valence_band_eV": 0.54, "below_conduction_band_eV": 3.22}, {"charges": "-1/-2", "above_valence_band_eV": 1.83, "below_conduction_band_eV": 1.92}, {"charges": "-2/-3", "above_valence_band_eV": 2.25, "below_conduction_band_eV": 1.51}], "formation_energy_with_fermi_level_at_valence_band_top_eV": {"+1": 5.6, "-1": 6.68, "-2": 8.51, "-3": 10.76}, "formation_energy_with_fermi_level_in_mid_gap_eV": 4.76, "growth_for_these_energies": {"favours_the_defect": "most", "chemical_potentials_from_elements_at_0_K_eV": {"Er": -7.51}, "in_equilibrium_with": ["Cl₂ gas at 1000 K and 1 bar", "solid Er₂Mo₃O₁₂ (structure by analogy)"]}, "opposite_growth": {"chemical_potentials_from_elements_at_0_K_eV": {"Er": -6.59}, "in_equilibrium_with": ["solid ErOCl (structure by analogy)", "solid MoO₂ from the Materials Project", "solid Er₂MoO₆ from the Materials Project"], "adds_to_formation_energy_eV": 0.92}, "unpaired_electrons_outside_4f_shells": {"+1": 0, "-1": 0, "-2": 1, "-3": 0}}, "ground_state": {"method": "r²SCAN", "program": "our DFT code", "energy_above_hull_meV_per_atom": 0, "magnetic_order_without_4f_moments": "none"}, "notes_on_the_results": {"notes": ["The level (+1/−1) is where those two charges cross, but the charge 0 may be stable between them, since its hole might trap itself in so polar a crystal, and no distortion that would trap it was calculated. The charge of +1 may not be stable at all, since the state at a charge of 0 may lie lower.", "At a charge of −3, its 6 nearest O (at first 2.25 to 2.55 Å away) move about 0.15 Å outwards, and its 2 nearest Cl (at first 2.68 to 2.74 Å away) move about 0.2 Å outwards. At a charge of −2, with one unpaired electron and 95% of the atoms' spin on two Cl, its 6 nearest O (at first 2.25 to 2.55 Å away) move about 0.15 Å outwards, and its 2 nearest Cl (at first 2.68 to 2.74 Å away) move about 0.25 Å inwards. At a charge of −1, one Cl atom nearby moves 1.1 Å towards the site, and then has 1 Cl at 1.97 Å. At a charge of +1, one Cl atom nearby moves 2.1 Å towards the site, and then has 1 O at 1.67 Å, while one other Cl atom moves 1.6 Å away from the site, and 4 atoms have between them formed 1 Cl–O bond of 1.67 Å and 1 Cl–Cl bond of 2.06 Å.", "At a charge of −1 the defect can capture an electron from the conduction-band bottom, which frees 1.92 eV. Its luminescence isn't settled, since the run at a charge of −2 with the atoms held didn't finish.", "At a charge of +1 and −1 at least one starting structure didn't settle, or rearranged the whole cell, and is left out. At a charge of −1 or above, the vacancy's holes can bond the anions around it in many ways. So further starting structures brought those anions together, or moved one towards the empty site. The most promising new structures, if any, were also relaxed in r²SCAN, and count where it finds them clearly lower. A still lower one isn't ruled out.", "These further numbers aren't settled. With a calculated band mass of 1.6 free-electron masses, a hydrogen-like model would bind the hole at a charge of 0 by roughly 0.26 eV, though it doesn't hold for so tight an orbit.", "Cl₂ and O₂ are taken as no richer than at 1000 K and 1 bar, and all else is at 0 K. With the Fermi level less than 0.17 eV below the conduction-band bottom its energy is below zero, so it would form until it had pushed the Fermi level back.", "The size correction reaches 2.4 eV, so the energy at a charge of −3 is less sure. Only the nearest neighbours are listed, so longer bonds may be left out. In such a compound of Mo, HSE06's gap may be too wide as well as too narrow, and the levels' depths err with it. The edges' error also passes into the formation energies of charged states, and of those with a shallow or localised carrier."], "on_the_method": {"known_error": "This sort of defect wasn't checked systematically, but donors' levels deeper than 0.1 eV were 0.4 eV from measured ones on average, and anion vacancies' 0.6 eV; formation energies were 0.5 eV off for Schottky and Frenkel pairs, nearly all in halides, and a like calculation of neutral oxygen vacancies was 0.8 eV off."}}, "run_times": {"this_property": ["Our DFT code, r²SCAN single point (14 atoms, 48 k-points): 9 s on 4 vCPUs (AMD EPYC).", "Our DFT code, HSE06 single point with band energies (14 atoms, 48 k-points, bands at 5 k-points): 2.3 min on 16 vCPUs (AMD EPYC).", "Our DFT code, r²SCAN single point with band energies (14 atoms, 84 k-points, bands at 4 k-points): 12 s on 4 vCPUs (AMD EPYC).", "Our DFT code, r²SCAN DFPT Γ-point phonons, permittivity and Born charges with their ground state (14 atoms, 48 k-points): 4.8 min on 16 vCPUs (AMD EPYC).", "pydefect, finite-size charge corrections, 46 runs: 2 to 8 s each on 4 vCPUs, summing to 2.5 min.", "Its runs, timed or not, include those on the perfect crystal, and any on an element, but not those behind its hull of competing phases."]}}